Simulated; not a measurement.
{"material": "amorphous Hf₇₇Ba₂₃ oxide", "family": "amorphous high-κ oxides", "design": {"base": "Hf", "second": "Ba", "second_percent": 23, "third": null, "third_percent": 0, "fourth": null, "fourth_percent": 0, "nitrogen": 0}, "nominal_atomic_percent": {"Ba": 8.3, "Hf": 27.8, "O": 63.9}, "method": "The learned potential PET-MAD-S 1.6 cooled 6 melts of about 101 atoms (starting temperature 4400 to 4500 K) at 97 to 99 K/ps, with its pressure corrected to DFT's, to 45% of their starting temperature, and then to 300 K in a few ps. r²SCAN+rVV10 then relaxed each glass's atoms and volume at 0 K. Springs kept the hot anions from pairing. So fast a quench leaves more disorder than a real glass has, and the composition may really crystallise or unmix. VASP then calculated the cells in r²SCAN+rVV10 at one k-point, without spin. A cell counts as relaxed if no force is over 0.15 eV/Å. A learned potential proposes how the ions follow a strain or a field, and directions in which it slides are pinned. That can leave one cell's modulus a fifth too high. The moduli are Voigt's averages, an upper bound. Neighbours are counted within 1.32 times the cation's usual distance to its three nearest anions, and their means are over the cations. The mean bond length averages each kind of bond's median. The formation energy is from the elements' crystals and molecules, whose runs had their own cutoff and k-meshes, with no correction. The electrons' responses are plain r²SCAN's. The spectrum is of independent electrons on a finer mesh, with the empty bands raised by HSE06's shift. Tauc's line is fitted where α is 30,000 to 200,000 per cm, and no gap is given where it ends well below the cells' lowest transitions. The index is at 633 nm, from ε∞ in a finite field, with that spectrum's dispersion.", "check_against_measurements": {"summary": "Against measurements on dense films and bulk glasses of oxides and oxynitrides, this method's mean error, and its root-mean-square error in a change, were: density 1% low and 5% (45 cases); Young's modulus 18% low and 21% (29 cases); index 1% high and 3% (34 cases); dielectric constant κ 3% low and 37% (76 cases); Tauc gap 13% low and 23% (31 cases, and 1 with no value). Over amorphous materials of all sorts, they were 1% high and 2% for 50 bond lengths, and 1% high and 13% for 53 coordination numbers. No formation energy or thermal conductivity was compared.", "properties": {"density": {"bar": "met", "least_change_taken_as_resolved": "12%"}, "Young's modulus": {"bar": "missed, with an error in a change of 21% (23% among films), against a bar of 11% and 64% for predicting no change", "least_change_taken_as_resolved": "26%"}, "refractive index": {"bar": "missed, with an error in a change of 4.1% among films, against a bar of 3.5% and 19% for predicting no change", "least_change_taken_as_resolved": "7%"}, "dielectric constant κ": {"bar": "missed, with an error in a change of 37% (45% among films), against a bar of 15% and 90% for predicting no change", "least_change_taken_as_resolved": "57%"}, "Tauc gap": {"bar": "missed, with an error in a change of 23%, against a bar of 9% and 39% for predicting no change", "least_change_taken_as_resolved": "26%"}, "mean bond length": {"bar": "missed, with an error in a change of 2.7% among films, against a bar of 2% and 22% for predicting no change", "least_change_taken_as_resolved": "4%"}, "mean coordination number": {"bar": "missed, with an error in a change of 13% (15% among films), against a bar of 10% and 69% for predicting no change", "least_change_taken_as_resolved": "17%"}}}, "density_g_per_cm3": {"mean": 8.17, "standard_error": 0.051, "cells": 6}, "youngs_modulus_gpa": {"mean": 97.355, "standard_error": 2.876, "cells": 6}, "refractive_index": {"mean": 1.994, "standard_error": 0.005, "cells": 4}, "static_dielectric_constant": {"mean": 16.874, "standard_error": 0.79, "cells": 4}, "tauc_gap_ev": {"mean": 5.521, "standard_error": 0.047, "cells": 4}, "mean_coordination": {"mean": 6.427, "standard_error": 0.036, "cells": 6}, "mean_bond_length_angstrom": {"mean": 2.284, "standard_error": 0.006, "cells": 6}, "formation_energy_ev_per_atom": {"mean": -3.653, "standard_error": 0.005, "cells": 6}, "reuss_lower_bound_on_youngs_modulus_gpa": 71.712, "neighbours": {"Ba": {"O": {"number": 7.9, "median_distance_angstrom": 2.79}}, "Hf": {"O": {"number": 5.988, "median_distance_angstrom": 2.086}}, "O": {"Ba": {"number": 1.023, "median_distance_angstrom": 2.79}, "Hf": {"number": 2.606, "median_distance_angstrom": 2.086}}}, "spectrum": {"note": "Near and below the gap it includes the defect states that so fast a quench leaves.", "photon_energy_ev": [4.5, 5.0, 5.5, 6.0, 6.5, 7.0, 7.5, 8.0, 8.5], "epsilon_2": [0.0, 0.0, 0.041, 0.338, 1.251, 2.637, 3.939, 4.615, 4.935]}, "notes_on_the_results": {"remarks": ["HSE06's highest filled and lowest empty levels at Γ, which may be a defect's, lie 5.30, 5.16, 5.42, 5.38 eV apart in the cells. It puts the six levels on each side of the gap 1.07 eV further apart, on average, than r²SCAN does.", "Tauc's line is fitted to the cells' mean r²SCAN spectrum of independent electrons, raised by that much, where α is 30,000 to 200,000 cm⁻¹. α first reaches 10,000 cm⁻¹ at 5.65 eV and 100,000 cm⁻¹ at 6.30 eV.", "The cells' own indices are 1.999, 1.979, 1.996, 2.002, and those cells' mean density is 8.216 g/cm³."]}, "run_times": ["melt and quench on the learned potential PET-MAD-S 1.6 (with VASP's single points, to correct its pressure), 6 runs (100 to 102 atoms): 3,721 to 7,865 s each on 4 vCPUs (AMD EPYC, Intel Xeon).", "r²SCAN+rVV10 relaxation in VASP, 6 runs (100 to 102 atoms): 605 to 1,178 s each on 16 vCPUs (AMD EPYC, Intel Xeon).", "r²SCAN response to a field in VASP, 4 runs (100 to 102 atoms): 967 to 2,583 s each on 16 vCPUs (AMD EPYC, Intel Xeon).", "r²SCAN+rVV10 force constants in VASP, 4 runs (100 to 102 atoms): 618 to 1,374 s each on 16 vCPUs (AMD EPYC).", "r²SCAN+rVV10 elastic constants in VASP, 6 runs (100 to 102 atoms): 931 to 1,847 s each on 16 vCPUs (AMD EPYC, Intel Xeon).", "HSE06 levels in VASP, 4 runs (100 to 102 atoms): 389 to 590 s each on 16 vCPUs (AMD EPYC).", "r²SCAN optical spectrum in VASP, 4 runs (100 to 102 atoms): 590 to 1,168 s each on 16 vCPUs (AMD EPYC, Intel Xeon)."]}